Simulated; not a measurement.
{"formula": "Mg2Cd3Se5", "space_group": "I-4m2", "property": "Seebeck coefficient against doping and temperature", "of": {"carriers": "holes"}, "method": {"name": "Boltzmann equation at a constant relaxation time, on HSE06's bands with spin–orbit coupling, as our own script fitted them to its levels and r²SCAN's", "program": "The DFT code and BoltzTraP2 26.3.1", "known_error": "In our only tests with gaps over 1 eV in r²SCAN, on three oxides and TiCoSb, whose gaps reach 2.2 eV, it fell short of all 14 measured coefficients, typically by a third. Our checks add no k-points between the lines that a note describes, so a value can occasionally be off by several times what they show, above all where many bands cross near an edge, as in a supercell."}, "notes": ["Each mass is that of one parabolic band with as many holes and the same conductivity or Seebeck coefficient.", "The values without an axis are for grains of all orientations side by side.", "While one sign of carrier conducts, the coefficient depends on how the relaxation time changes with energy, and not on its length. The second set of values has scattering in proportion to the density of states, which in doped crystals missed measurements by more, nearly always falling short, and sometimes had the wrong sign.", "Doping only moves the Fermi level in the static crystal's bands, which is crude at 10²¹ per cm³. Phonon drag and polarons are left out, and whether the crystal can be so doped or so heated isn't calculated.", "The remaining notes are on the crystal's structure and ground state.", "The gap in r²SCAN+rVV10 is typically 20 to 30% too narrow, by our tests."], "caution": "Some of these results are doubtful; see the notes after them.", "structure": {"cell": {"a": 4.272, "c": 30.034}, "sites": [["Mg", "4e", 0, 0, 0.4008], ["Cd", "2a", 0, 0, 0], ["Cd", "4e", 0, 0, 0.1984], ["Se", "2c", 0, 0.5, 0.25], ["Se", "4f", 0, 0.5, 0.0518], ["Se", "4f", 0, 0.5, 0.6466]], "relaxed_in": "r²SCAN+rVV10", "starting_structure": "a calculated one, made by putting other elements into a structure from the Materials Project or the Crystallography Open Database and relaxing it with the learned potential PET-OMat"}, "values": {"net_doping_per_cm3": [1e+18, 1e+19, 1e+20, 1e+21], "seebeck_coefficient_microvolt_per_K": {"300 K": [509, 317, 154, 48], "600 K": [627, 430, 242, 95], "900 K": [693, 495, 302, 138]}, "seebeck_coefficient_with_scattering_by_density_of_states_microvolt_per_K": {"300 K": [397, 210, 85, 15], "600 K": [535, 339, 164, 42], "900 K": [607, 410, 221, 71]}, "seebeck_coefficient_by_axis_microvolt_per_K": {"a": {"300 K": [512, 322, 164, 46], "600 K": [634, 437, 248, 93], "900 K": [697, 499, 305, 137]}, "c": {"300 K": [498, 302, 119, 67], "600 K": [594, 396, 209, 106], "900 K": [671, 473, 283, 139]}}, "conductivity_over_relaxation_time_1e18_per_ohm_m_s": {"300 K": [0.028, 0.28, 2.5, 19], "600 K": [0.023, 0.23, 2.2, 18], "900 K": [0.02, 0.2, 2.0, 17]}, "conductivity_over_relaxation_time_by_axis_1e18_per_ohm_m_s": {"a": {"300 K": [0.033, 0.32, 2.9, 25], "600 K": [0.029, 0.28, 2.8, 24], "900 K": [0.026, 0.26, 2.5, 22]}, "c": {"300 K": [0.019, 0.19, 1.6, 7.4], "600 K": [0.012, 0.12, 1.1, 7.2], "900 K": [0.0095, 0.094, 0.89, 7.0]}}, "fermi_level_below_the_valence_band_top_eV": {"300 K": [-0.08, -0.02, 0.06, 0.24], "600 K": [-0.23, -0.11, 0.02, 0.22], "900 K": [-0.41, -0.24, -0.05, 0.2]}, "conductivity_mass_in_electron_masses": {"300 K": [0.99, 1.0, 1.1, 1.5], "600 K": [1.2, 1.2, 1.3, 1.6], "900 K": [1.4, 1.4, 1.4, 1.6]}, "seebeck_mass_in_electron_masses": {"300 K": [1.1, 1.2, 1.4, 1.6], "600 K": [1.4, 1.4, 1.5, 1.7], "900 K": [1.6, 1.6, 1.6, 1.8]}, "highest_power_factor_over_relaxation_time_1e10_W_per_m_K2_s": {"300 K": 6.0, "600 K": 17, "900 K": 33}, "doping_at_that_power_factor_per_cm3": {"300 K": 1e+20, "600 K": 5e+20, "900 K": 1e+21}, "seebeck_coefficient_at_that_power_factor_microvolt_per_K": {"300 K": 133, "600 K": 129, "900 K": 138}, "gap_of_these_bands_eV": 2.13}, "ground_state": {"method": "r²SCAN+rVV10", "program": "dft", "energy_above_hull_meV_per_atom": 12, "magnetic_order": "none"}, "notes_on_the_results": {"notes": ["The bands are r²SCAN's, corrected by a fit to HSE06's own levels at 36 k-points. Near the edges the fit misses a point that is left out of it by about 1 meV, on average.", "The bands have a gap of 2.13 eV, against a gap of 1.73 eV in r²SCAN with spin–orbit coupling.", "The sums count the calculated bands' states within 1.2 eV of the band edges, with BoltzTraP2's limit on the Fermi function's argument (fd._FD_XMAX) set to 60. For the second set, our script finds the mean squared velocity at each energy in bins of 0.005 meV, on up to eight randomly shifted k-meshes.", "BoltzTraP2 interpolated the bands from 308 k-points that symmetry leaves distinct, and misses further points near the edges by about 1 meV. The crystal's lattice planes lie up to 15.0 Å apart, so each k-point near a band edge was put on a line of 16 across the zone, at right angles to those planes. As a check, the sums were repeated with lines of half as many, and with a Fourier series that is smoother from one line to the next, each time with other random shifts. That changes the given tables of Seebeck coefficients and conductivities by 3% or less, with a coefficient's size taken as at least 86 μV/K and at most 500.", "The highest power factor is sought among the dopings of 10¹⁷ to 10²¹ per cm³ that give the coefficient the carriers' own sign, and leave the Fermi level within 0.5 eV of the gap. At 900 K it is still rising at one of those limits."]}, "run_times": {"this_property": ["r²SCAN single point, 2 runs (10 atoms): 13 s (49 k-points) and 19 s (144 k-points) on 4 vCPUs (AMD EPYC).", "r²SCAN single point with band energies, 2 runs (10 atoms, 49 k-points): 12 s (bands at 3 k-points) and 20 s (bands at 33 k-points) on 4 vCPUs (AMD EPYC).", "r²SCAN+SOC single point with band energies, 7 runs (10 atoms, 49 k-points): from 22 s (bands at 22 k-points) to 90 s (bands at 75 k-points) on 16 vCPUs, summing to 6.3 min.", "r²SCAN+SOC single point with band energies (10 atoms, 49 k-points, bands at 3 k-points): 30 s on 4 vCPUs (AMD EPYC).", "Gaussian-process model of a hybrid's correction to the bands, 3 runs: 1 to 2 s each on 4 vCPUs (AMD EPYC), summing to 5 s.", "HSE06+SOC single point with band energies, 4 runs (10 atoms, 25 k-points, light settings): from 91 s (bands at 6 k-points) to 2.3 min (bands at 9 k-points) on 32 vCPUs (AMD EPYC), summing to 8.0 min.", "BoltzTraP2, band interpolation and Boltzmann transport, 3 runs (10 atoms, 18 bands): from 44 s to 53 s (both of those: 308 irreducible k-points) on 4 vCPUs (Intel Xeon), summing to 2.5 min.", "Together these used 6.2 vCPU-hours."]}}